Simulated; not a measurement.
{"formula": "Y2Pt3Al4Si", "space_group": "P-4m2", "property": "relaxed structure and formation energy", "method": {"name": "r²SCAN", "program": "dft", "known_error": "On alloys and other crystals with few anions or none in our tests, it missed measured formation enthalpies by 0.05 eV per atom and volumes by 1.5% on average. Its competing phases and elements may have used any of our builds. Put on one zero, their energies agreed within 0.13 meV per atom in nine of ten, but about one magnetic run in fifty ended in another state."}, "notes": ["A learned potential took the relaxation's first steps, and DFT finished it. No distortion of lower symmetry was looked for, except any that an order of spins or orbitals brings, so the crystal may be unstable against one.", "The values with spin–orbit coupling rest on a further run, with no atom moved. All the others leave it out.", "The hull is built from a list of measured and predicted phases of these elements, in the same method. Most of those were relaxed by a learned potential and then loosely by DFT, which in a few left the potential's cell as it was.", "In our tests the cohesive energies of 22 transition metals missed by 0.4 eV per atom on average, and a compound carries its elements' errors in proportion.", "The states at the Fermi level are averaged over about 0.1 eV.", "A label such as Pt1 counts that element's sites, in the structure's order.", "The formation energy is relative to hcp Y (ferromagnetic in r²SCAN, unlike the real metal; the moments lower that metal by about 40 meV per Y atom), fcc Pt, fcc Al and diamond Si.", "Our list of phases has no other structure of this formula, so none was compared."], "values": {"formation_energy_eV_per_atom": -1.038, "energy_above_hull_meV_per_atom": 96, "cohesive_energy_eV_per_atom": 5.47, "band_gap_eV": 0.0, "states_at_fermi_level_per_eV_per_atom": 0.55, "unenhanced_sommerfeld_coefficient_mJ_per_K2_per_mol_of_atoms": 1.3, "density_g_per_cm3": 8.21, "volume_Å3_per_atom": 18.19, "magnetic_order": "none", "formation_energy_with_spin_orbit_eV_per_atom": -1.03, "band_gap_with_spin_orbit_eV": 0.0, "states_at_fermi_level_with_spin_orbit_per_eV_per_atom": 0.54, "dimensions_of_bonding": 3, "is_polar": false, "nearest_neighbours_Å": {"Pt–Al": 2.42, "Al–Si": 2.53, "Y–Al": 3.17}, "neighbours": {"Y": "8 Al (4 at 3.17 and 4 at 3.36 Å), 6 Pt (4 at 3.19 and 2 at 3.35 Å) and 2 Si at 3.35 Å", "Pt1": "4 Al at 2.53 Å, 4 Si at 2.94 Å and 4 Y at 3.35 Å [distorted cuboctahedron]", "Pt2": "5 Al (1 at 2.42 and 4 at 2.51 Å) and 4 Y at 3.19 Å", "Al1 and Al2": "4 Pt at 2.51 Å, 4 Al at 2.94 Å and 4 Y at 3.36 Å [distorted cuboctahedron]", "Al3": "3 Pt (1 at 2.42 and 2 at 2.53 Å), 2 Si at 2.53 Å and 4 Y at 3.17 Å", "Si": "4 Al at 2.53 Å, 4 Pt at 2.94 Å and 4 Y at 3.35 Å [distorted cuboctahedron]"}, "lowest_mixture_of_other_formulas": [{"formula": "Y4Pt9Al24", "space_group": "P-1", "share_of_atoms": 0.43, "formation_energy_eV_per_atom": -0.993, "structure_is_by_analogy": true}, {"formula": "YPtSi", "space_group": "Pmmn", "share_of_atoms": 0.3, "formation_energy_eV_per_atom": -1.292, "structure_is_by_analogy": true}, {"formula": "Y3Pt5Al6", "space_group": "Immm", "share_of_atoms": 0.228, "formation_energy_eV_per_atom": -1.199, "structure_is_from": "our own calculations"}, {"formula": "YPt3Al5", "space_group": "Pnma", "share_of_atoms": 0.042, "formation_energy_eV_per_atom": -1.104, "structure_is_by_analogy": true}], "energy_above_that_mixture_meV_per_atom": 96}, "structure": {"cell": {"a": 4.154, "c": 10.542}, "sites": [["Y", "2g", 0, 0.5, 0.2491], ["Pt", "1a", 0, 0, 0], ["Pt", "2g", 0, 0.5, 0.634], ["Al", "1c", 0.5, 0.5, 0.5], ["Al", "1d", 0, 0, 0.5], ["Al", "2g", 0, 0.5, 0.8633], ["Si", "1b", 0.5, 0.5, 0]], "relaxed_in": "r²SCAN", "before_relaxation": {"source": "a calculated one from the Alexandria database", "space_group": "P-4m2", "cell": {"a": 4.157, "c": 10.676}, "sites": [["Y", "2g", 0, 0.5, 0.2479], ["Pt", "1a", 0, 0, 0], ["Pt", "2g", 0, 0.5, 0.6348], ["Al", "1c", 0.5, 0.5, 0.5], ["Al", "1d", 0, 0, 0.5], ["Al", "2g", 0, 0.5, 0.8634], ["Si", "1b", 0.5, 0.5, 0]]}}, "notes_on_the_results": {"notes": ["No lower state came from starting with parallel or opposed spins."]}, "run_times": {"relaxation_and_ground_state": ["The learned potential PET-MAD, first guess at the structure, which DFT may not use (10 atoms): 16 s on 4 vCPUs (AMD EPYC).", "r²SCAN single point, 8 runs (10 atoms): from 14 s (196 k-points, light settings) to 40 s (196 k-points, spin-polarised, light settings) on 4 vCPUs (Intel Xeon), summing to 3.5 min.", "r²SCAN single point, 4 runs (20 atoms, spin-polarised, light settings): from 11 s (98 k-points) to 20 s (108 k-points) on 16 vCPUs (AMD EPYC), summing to 57 s.", "r²SCAN relaxation (10 atoms, 200 k-points, 6 steps): 20 s on 4 vCPUs (AMD EPYC).", "r²SCAN relaxation (10 atoms, 486 k-points, 5 steps): 9 s on 16 vCPUs (AMD EPYC).", "r²SCAN single point with band energies (10 atoms, 256 k-points, bands at 126 k-points): 10 s on 16 vCPUs (AMD EPYC).", "r²SCAN single point with density of states (10 atoms, 147 k-points, 1,176-point k-mesh for the density of states): 30 s on 4 vCPUs (Intel Xeon).", "r²SCAN+SOC single point with density of states (10 atoms, 147 k-points, 1,176-point k-mesh for the density of states): 21 s on 16 vCPUs (AMD EPYC).", "Together these used 44 vCPU-minutes."]}}